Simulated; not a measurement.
{"series": "Core levels after a step on amorphous SiO₂ with 4.1 OH per nm²: first a precursor of Si binds at O–H and loses NMe₂ as HNMe₂; and in this step H₂O replaces the grafted group's NMe₂ with OH, releasing HNMe₂", "what_changes": "the rest of the precursor", "about": "These values are gathered from the members' own records, and the series may have further members that aren't given here. A pair of members is compared in the methods that have both. The methods disagree on it if two put it in opposite orders, each by more than any stated margin, and it's otherwise too close to tell if one is within that margin. Signs are counted likewise. A percentage is null where the mean size is within the margin. Agreement between methods doesn't show that they're right.", "quantities": [{"quantity": "Si 2p3/2 binding energy from the clean face's vacuum level, in eV", "methods_and_checks": ["Plane-wave PAW DFT in VASP 6.6.1, as the difference of total energies with and without a core hole, corrected on a surface for the hole's periodic images. Each functional takes the same structure, which r²SCAN+rVV10 in our DFT code relaxed, mostly from a learned potential's proposal. Each element's binding energies are tied to one measured line, so the functionals' agreement on their size shows little, and it's their changes between members that test them. The runs have a frozen core, and on our test molecules r²SCAN's 2p shifts of Al, Si, P and S were on average 6 to 7% larger than all-electron PySCF's, by up to 0.6 eV, and some metals' were off by as large a share or more. A small shift whose initial- and final-state parts nearly cancel can be off by a larger one. A member with unlike atoms of an element gives the sort that its note names. Unless the quantity names an element, that atom can be of another element from one member to the next, as the one that binds comes first. Outside metals each face has its own zero, its vacuum level, so a change of binding energy between faces includes that of their potentials, and spectra wouldn't show it as it stands. Members can differ in their site and coverage, and their own records have the known errors."], "members": [{"member": "SiH(NMe₂)₃", "note": "2p3/2 of Si in C2H8NOSi, bonded to H, O and N, and to O of the surface; its sort is unchecked against measurements", "r²SCAN": 107.52, "HSE06": 107.57, "PBEsol": 107.36}, {"member": "SiMe₂(NMe₂)₂", "note": "2p3/2 of Si in C2H7OSi, bonded to O and 2 C, and to O of the surface; its sort is unchecked against measurements", "r²SCAN": 107.42, "HSE06": 107.45, "PBEsol": 107.3}], "agreement": {"margin": 0.1, "all methods": {"on_each_member's_sign": {"agree": 2, "disagree": 0}, "on_each_pair's_order": {"agree": 0, "disagree": 0, "too_close_to_tell": 1}}, "HSE06 against r²SCAN": {"on_each_member's_sign": {"agree": 2, "disagree": 0}, "on_each_pair's_order": {"agree": 0, "disagree": 0, "too_close_to_tell": 1}, "mean_difference": 0.04, "mean_absolute_difference_as_percent_of_the_mean_size": 0.0, "mean_absolute_difference_in_changes_between_members_as_percent_of_their_mean_size": null}, "PBEsol against r²SCAN": {"on_each_member's_sign": {"agree": 2, "disagree": 0}, "on_each_pair's_order": {"agree": 0, "disagree": 0, "too_close_to_tell": 1}, "mean_difference": -0.14, "mean_absolute_difference_as_percent_of_the_mean_size": 0.1, "mean_absolute_difference_in_changes_between_members_as_percent_of_their_mean_size": null}}}, {"quantity": "O 1s binding energy from the clean face's vacuum level, in eV", "methods_and_checks": ["Plane-wave PAW DFT in VASP 6.6.1, as the difference of total energies with and without a core hole, corrected on a surface for the hole's periodic images. Each functional takes the same structure, which r²SCAN+rVV10 in our DFT code relaxed, mostly from a learned potential's proposal. Each element's binding energies are tied to one measured line, so the functionals' agreement on their size shows little, and it's their changes between members that test them. The runs have a frozen core, and on our test molecules r²SCAN's 2p shifts of Al, Si, P and S were on average 6 to 7% larger than all-electron PySCF's, by up to 0.6 eV, and some metals' were off by as large a share or more. A small shift whose initial- and final-state parts nearly cancel can be off by a larger one. A member with unlike atoms of an element gives the sort that its note names. Unless the quantity names an element, that atom can be of another element from one member to the next, as the one that binds comes first. Outside metals each face has its own zero, its vacuum level, so a change of binding energy between faces includes that of their potentials, and spectra wouldn't show it as it stands. Members can differ in their site and coverage, and their own records have the known errors."], "members": [{"member": "SiH(NMe₂)₃", "note": "1s of O in C2H8NOSi, bonded to H and Si; its sort is unchecked against measurements", "r²SCAN": 538.06, "HSE06": 538.04, "PBEsol": 538.03}, {"member": "SiMe₂(NMe₂)₂", "note": "1s of O in C2H7OSi, bonded to H and Si; its sort is unchecked against measurements", "r²SCAN": 538.62, "HSE06": 538.58, "PBEsol": 538.57}], "agreement": {"margin": 0.1, "all methods": {"on_each_member's_sign": {"agree": 2, "disagree": 0}, "on_each_pair's_order": {"agree": 1, "disagree": 0}}, "HSE06 against r²SCAN": {"on_each_member's_sign": {"agree": 2, "disagree": 0}, "on_each_pair's_order": {"agree": 1, "disagree": 0}, "mean_difference": -0.03, "mean_absolute_difference_as_percent_of_the_mean_size": 0.0, "mean_absolute_difference_in_changes_between_members_as_percent_of_their_mean_size": 3.6}, "PBEsol against r²SCAN": {"on_each_member's_sign": {"agree": 2, "disagree": 0}, "on_each_pair's_order": {"agree": 1, "disagree": 0}, "mean_difference": -0.04, "mean_absolute_difference_as_percent_of_the_mean_size": 0.0, "mean_absolute_difference_in_changes_between_members_as_percent_of_their_mean_size": 3.6}}}, {"quantity": "C 1s binding energy from the clean face's vacuum level, in eV", "methods_and_checks": ["Plane-wave PAW DFT in VASP 6.6.1, as the difference of total energies with and without a core hole, corrected on a surface for the hole's periodic images. Each functional takes the same structure, which r²SCAN+rVV10 in our DFT code relaxed, mostly from a learned potential's proposal. Each element's binding energies are tied to one measured line, so the functionals' agreement on their size shows little, and it's their changes between members that test them. The runs have a frozen core, and on our test molecules r²SCAN's 2p shifts of Al, Si, P and S were on average 6 to 7% larger than all-electron PySCF's, by up to 0.6 eV, and some metals' were off by as large a share or more. A small shift whose initial- and final-state parts nearly cancel can be off by a larger one. A member with unlike atoms of an element gives the sort that its note names. Unless the quantity names an element, that atom can be of another element from one member to the next, as the one that binds comes first. Outside metals each face has its own zero, its vacuum level, so a change of binding energy between faces includes that of their potentials, and spectra wouldn't show it as it stands. Members can differ in their site and coverage, and their own records have the known errors."], "members": [{"member": "SiH(NMe₂)₃", "note": "1s of C in C2H8NOSi, bonded to 3 H and N; its sort is unchecked against measurements", "r²SCAN": 291.32, "HSE06": 291.35, "PBEsol": 291.26}, {"member": "SiMe₂(NMe₂)₂", "note": "1s of C in C2H7OSi, bonded to 3 H and Si; its sort is unchecked against measurements", "r²SCAN": 289.94, "HSE06": 289.98, "PBEsol": 289.97}], "agreement": {"margin": 0.1, "all methods": {"on_each_member's_sign": {"agree": 2, "disagree": 0}, "on_each_pair's_order": {"agree": 1, "disagree": 0}}, "HSE06 against r²SCAN": {"on_each_member's_sign": {"agree": 2, "disagree": 0}, "on_each_pair's_order": {"agree": 1, "disagree": 0}, "mean_difference": 0.035, "mean_absolute_difference_as_percent_of_the_mean_size": 0.0, "mean_absolute_difference_in_changes_between_members_as_percent_of_their_mean_size": 0.7}, "PBEsol against r²SCAN": {"on_each_member's_sign": {"agree": 2, "disagree": 0}, "on_each_pair's_order": {"agree": 1, "disagree": 0}, "mean_difference": -0.015, "mean_absolute_difference_as_percent_of_the_mean_size": 0.0, "mean_absolute_difference_in_changes_between_members_as_percent_of_their_mean_size": 6.5}}}, {"quantity": "shift from the substrate's own line, of a surface atom that the species has changed, in eV", "methods_and_checks": ["Plane-wave PAW DFT in VASP 6.6.1, as the difference of total energies with and without a core hole, corrected on a surface for the hole's periodic images. Each functional takes the same structure, which r²SCAN+rVV10 in our DFT code relaxed, mostly from a learned potential's proposal. Each element's binding energies are tied to one measured line, so the functionals' agreement on their size shows little, and it's their changes between members that test them. The runs have a frozen core, and on our test molecules r²SCAN's 2p shifts of Al, Si, P and S were on average 6 to 7% larger than all-electron PySCF's, by up to 0.6 eV, and some metals' were off by as large a share or more. A small shift whose initial- and final-state parts nearly cancel can be off by a larger one. A member with unlike atoms of an element gives the sort that its note names. Unless the quantity names an element, that atom can be of another element from one member to the next, as the one that binds comes first. Outside metals each face has its own zero, its vacuum level, so a change of binding energy between faces includes that of their potentials, and spectra wouldn't show it as it stands. Members can differ in their site and coverage, and their own records have the known errors."], "members": [{"member": "SiH(NMe₂)₃", "note": "1s of surface O bonded to Si, and to Si of the species; its sort is unchecked against measurements", "r²SCAN": -0.29, "HSE06": -0.28, "PBEsol": -0.26}, {"member": "SiMe₂(NMe₂)₂", "note": "1s of surface O bonded to Si, and to Si of the species; its sort is unchecked against measurements", "r²SCAN": -0.4, "HSE06": -0.41, "PBEsol": -0.38}], "agreement": {"margin": 0.1, "all methods": {"on_each_member's_sign": {"agree": 2, "disagree": 0}, "on_each_pair's_order": {"agree": 1, "disagree": 0}}, "HSE06 against r²SCAN": {"on_each_member's_sign": {"agree": 2, "disagree": 0}, "on_each_pair's_order": {"agree": 1, "disagree": 0}, "mean_difference": 0.0, "mean_absolute_difference_as_percent_of_the_mean_size": 2.9, "mean_absolute_difference_in_changes_between_members_as_percent_of_their_mean_size": 18.2}, "PBEsol against r²SCAN": {"on_each_member's_sign": {"agree": 2, "disagree": 0}, "on_each_pair's_order": {"agree": 1, "disagree": 0}, "mean_difference": 0.025, "mean_absolute_difference_as_percent_of_the_mean_size": 7.2, "mean_absolute_difference_in_changes_between_members_as_percent_of_their_mean_size": 9.1}}}]}